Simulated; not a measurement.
{"formula": "Rb6Sn5I6F10", "space_group": "C2/m", "property": "phonon spectrum", "method": {"name": "harmonic phonons by finite displacements in r²SCAN+rVV10", "program": "The DFT code for the forces and phonopy 4.13 for the interpolation, with our own scripts for the force constants and sums", "known_error": "In our tests of r²SCAN on insulators without moments, the highest optical frequency at Γ, without any longitudinal shift, was typically 1.3% from the measured one (91 crystals) and the entropy at 298 K 1.2% (62), with nine in ten within about 6 and 4%, but one soft polar mode was 30% too low."}, "notes": ["The force constants are from frozen waves at 6 distinct wavevectors, on a superlattice that is at least 12 Å across.", "The LO–TO splitting is from Born charges and ε∞ found by perturbation theory with r²SCAN.", "The optical frequencies at Γ are without the shift of the longitudinal modes.", "The sums over the modes are given whether or not the crystal survives to each temperature, and leave out anharmonicity and thermal expansion.", "An instability between the calculated wavevectors could be missed, as could a weak one to a uniform strain.", "The Debye temperature is that of a Debye spectrum with the same mean frequency, and can lie far from the usual one, which rests on the sound waves.", "Wavevectors q are in the reciprocal axes of the conventional cell.", "The values leave out spin–orbit coupling.", "The remaining notes are on the crystal's structure and ground state.", "The gap of a halide in r²SCAN+rVV10 is typically 25 to 35% too narrow, by our tests.", "With spin–orbit coupling a gap in r²SCAN+rVV10 is usually too narrow, so it needn't be nearer the real one than the gap without."], "caution": "Some of these results are doubtful; see the notes after them.", "values": {"has_imaginary_modes": null, "highest_frequency_cm-1": 466, "optical_frequencies_at_gamma_cm-1": [25, 25, 26, 30, 32, 34, 34, 37, 39, 40, 42, 44, 46, 47, 49, 49, 51, 53, 54, 55, 55, 56, 58, 60, 60, 62, 65, 70, 72, 74, 78, 82, 84, 85, 85, 86, 90, 90, 90, 90, 90, 94, 96, 100, 103, 107, 107, 107, 116, 116, 141, 144, 149, 151, 152, 155, 178, 185, 186, 188, 203, 204, 224, 229, 243, 248, 271, 277, 347, 357, 392, 393, 399, 406, 436, 450, 450, 462], "highest_longitudinal_frequency_at_gamma_cm-1": 465, "frequencies_at_zone_boundary_cm-1": {"q = (1, 0, 1/2)": [10, 19, 19, 20, 28, 29, 30, 31, 34, 34, 35, 36, 37, 41, 43, 44, 45, 50, 50, 50, 52, 55, 55, 55, 57, 59, 60, 61, 61, 68, 70, 71, 74, 79, 82, 83, 84, 86, 87, 87, 89, 92, 92, 93, 97, 97, 102, 106, 108, 109, 110, 116, 120, 141, 144, 149, 151, 155, 158, 178, 185, 186, 197, 204, 204, 225, 231, 242, 244, 277, 278, 353, 369, 393, 393, 399, 406, 441, 443, 449, 466], "q = (1, 0, 0)": [12, 22, 23, 26, 28, 29, 31, 31, 34, 34, 36, 37, 37, 39, 40, 42, 42, 46, 47, 48, 51, 54, 56, 56, 58, 60, 60, 63, 66, 68, 69, 71, 76, 78, 80, 84, 84, 85, 85, 89, 89, 90, 91, 91, 96, 102, 103, 105, 106, 107, 110, 117, 121, 141, 144, 149, 151, 155, 157, 178, 185, 186, 195, 204, 204, 222, 230, 246, 248, 277, 278, 353, 365, 392, 393, 399, 406, 444, 448, 460, 461], "q = (0, 0, 1/2)": [13, 20, 20, 20, 28, 31, 32, 33, 34, 35, 37, 39, 39, 40, 40, 42, 46, 46, 47, 47, 51, 53, 54, 56, 57, 58, 61, 62, 66, 68, 69, 72, 77, 80, 81, 83, 84, 84, 87, 89, 90, 90, 90, 93, 96, 98, 102, 106, 106, 107, 110, 117, 118, 141, 144, 149, 151, 154, 155, 178, 186, 189, 191, 204, 204, 224, 232, 245, 247, 275, 278, 356, 358, 393, 393, 399, 406, 450, 450, 455, 462], "q = (1/2, 1/2, 0)": [24, 26, 29, 31, 31, 33, 37, 38, 39, 42, 43, 44, 45, 48, 48, 50, 50, 53, 53, 54, 56, 58, 60, 61, 61, 63, 63, 64, 66, 68, 70, 72, 77, 78, 82, 83, 86, 87, 89, 90, 94, 94, 95, 98, 98, 100, 103, 105, 106, 109, 111, 113, 117, 144, 146, 150, 151, 160, 161, 180, 183, 188, 188, 211, 212, 221, 223, 239, 240, 269, 271, 347, 351, 409, 410, 420, 420, 432, 432, 440, 443], "q = (1/2, 1/2, 1/2)": [26, 26, 28, 31, 34, 35, 37, 37, 38, 40, 42, 43, 45, 45, 47, 49, 50, 53, 55, 55, 57, 58, 59, 60, 61, 61, 64, 65, 66, 70, 70, 73, 77, 79, 79, 84, 86, 89, 89, 90, 92, 94, 94, 96, 97, 101, 102, 106, 109, 109, 112, 113, 117, 144, 145, 151, 151, 160, 160, 180, 183, 188, 188, 212, 212, 221, 222, 239, 239, 269, 271, 346, 351, 410, 411, 418, 418, 433, 434, 440, 441]}, "dispersion_cm-1": {"(ζ, 0, 0)": {"ζ = 0": [0, 0, 0, 25, 25, 28, 30, 32, 34, 34, 37, 39, 41, 42, 44, 46, 47, 49, 51, 51, 54, 54, 55, 55, 57, 58, 60, 61, 65, 65, 70, 72, 74, 78, 83, 84, 85, 85, 86, 90, 90, 90, 90, 93, 96, 100, 103, 107, 107, 107, 110, 116, 120, 141, 144, 149, 151, 154, 155, 178, 186, 188, 193, 203, 204, 223, 229, 247, 248, 276, 277, 357, 361, 392, 393, 399, 406, 450, 450, 457, 462], "ζ = 1/2*": [13, 13, 14, 23, 24, 29, 30, 33, 34, 35, 37, 37, 39, 41, 42, 44, 46, 47, 48, 51, 51, 54, 55, 56, 58, 60, 61, 63, 64, 66, 70, 71, 74, 80, 81, 83, 84, 84, 85, 86, 89, 90, 91, 95, 98, 100, 103, 105, 106, 108, 110, 116, 121, 141, 144, 149, 151, 154, 157, 178, 186, 186, 194, 203, 204, 223, 230, 246, 248, 276, 278, 354, 364, 392, 393, 399, 406, 447, 449, 458, 462], "ζ = 1": [12, 22, 23, 26, 28, 29, 31, 31, 34, 34, 36, 37, 37, 39, 40, 42, 42, 46, 47, 48, 51, 54, 56, 56, 58, 60, 60, 63, 66, 68, 69, 71, 76, 78, 80, 84, 84, 85, 85, 89, 89, 90, 91, 91, 96, 102, 103, 105, 106, 107, 110, 117, 121, 141, 144, 149, 151, 155, 157, 178, 185, 186, 195, 204, 204, 222, 230, 246, 248, 277, 278, 353, 365, 392, 393, 399, 406, 444, 448, 460, 461]}, "(0, ζ, 0)": {"ζ = 0": [0, 0, 0, 25, 26, 30, 32, 32, 34, 36, 39, 40, 42, 44, 46, 47, 47, 49, 49, 51, 53, 54, 55, 56, 57, 60, 60, 62, 65, 69, 72, 74, 78, 82, 83, 84, 85, 86, 87, 90, 90, 90, 90, 90, 94, 96, 100, 103, 107, 107, 107, 116, 116, 141, 145, 149, 152, 155, 162, 178, 185, 186, 188, 204, 204, 223, 229, 243, 248, 271, 277, 347, 357, 393, 397, 406, 417, 436, 450, 450, 462], "ζ = 1/2*": [22, 28, 28, 31, 33, 34, 35, 38, 39, 40, 44, 44, 46, 46, 47, 48, 51, 54, 55, 56, 57, 58, 59, 60, 62, 62, 64, 65, 66, 68, 68, 73, 77, 78, 79, 85, 87, 89, 89, 90, 92, 94, 95, 96, 99, 100, 103, 105, 105, 108, 111, 114, 117, 145, 145, 150, 151, 160, 161, 180, 183, 188, 188, 211, 211, 220, 224, 239, 240, 268, 271, 348, 349, 409, 410, 418, 422, 431, 433, 440, 443], "ζ = 1": [12, 22, 23, 26, 28, 29, 31, 31, 34, 34, 36, 37, 37, 39, 40, 42, 42, 46, 47, 48, 51, 54, 56, 56, 58, 60, 60, 63, 66, 68, 69, 71, 76, 78, 80, 84, 84, 85, 85, 89, 89, 90, 91, 91, 96, 102, 103, 105, 106, 107, 110, 117, 121, 141, 144, 149, 151, 155, 157, 178, 185, 186, 195, 204, 204, 222, 230, 246, 248, 277, 278, 353, 365, 392, 393, 399, 406, 444, 448, 460, 461]}, "(0, 0, ζ)": {"ζ = 0": [0, 0, 0, 25, 25, 27, 30, 33, 34, 34, 37, 39, 41, 42, 44, 46, 47, 49, 51, 51, 54, 54, 55, 55, 57, 58, 60, 60, 63, 65, 70, 72, 75, 78, 82, 84, 85, 85, 86, 90, 90, 90, 90, 93, 96, 98, 103, 107, 107, 107, 111, 116, 117, 141, 144, 149, 151, 154, 155, 178, 186, 188, 192, 203, 204, 223, 233, 245, 248, 275, 277, 356, 357, 392, 393, 399, 406, 450, 450, 457, 462], "ζ = 1/4*": [8, 9, 17, 23, 26, 28, 29, 33, 35, 35, 38, 39, 40, 42, 43, 45, 47, 47, 49, 50, 52, 53, 54, 56, 57, 58, 60, 61, 65, 65, 70, 74, 75, 79, 82, 84, 84, 85, 87, 89, 89, 90, 91, 93, 96, 99, 103, 106, 107, 107, 111, 117, 117, 141, 144, 149, 151, 154, 155, 178, 186, 189, 191, 203, 204, 224, 232, 245, 247, 275, 277, 356, 357, 392, 393, 399, 406, 450, 450, 456, 462], "ζ = 1/2": [13, 20, 20, 20, 28, 31, 32, 33, 34, 35, 37, 39, 39, 40, 40, 42, 46, 46, 47, 47, 51, 53, 54, 56, 57, 58, 61, 62, 66, 68, 69, 72, 77, 80, 81, 83, 84, 84, 87, 89, 90, 90, 90, 93, 96, 98, 102, 106, 106, 107, 110, 117, 118, 141, 144, 149, 151, 154, 155, 178, 186, 189, 191, 204, 204, 224, 232, 245, 247, 275, 278, 356, 358, 393, 393, 399, 406, 450, 450, 455, 462]}}, "density_of_states": {"bin_width_cm-1": 25, "percent_of_modes": [3, 18, 19, 16, 9, 3, 4, 5, 4, 3, 2, 1, 0, 1, 2, 1, 4, 4, 1]}, "mean_frequency_cm-1": 138, "mean_frequency_by_element_cm-1": {"Rb": 76, "Sn": 110, "I": 56, "F": 238}, "debye_temperature_of_the_mean_frequency_K": 264, "widest_gap_cm-1": 67, "branch_groups": [{"branches": 53, "range_cm-1": [0, 122], "kinetic_energy_percent": {"I": 34, "Rb": 33, "Sn": 24, "F": 10}}, {"branches": 6, "range_cm-1": [141, 162], "kinetic_energy_percent": {"F": 85}}, {"branches": 6, "range_cm-1": [178, 212], "kinetic_energy_percent": {"F": 92}}, {"branches": 4, "range_cm-1": [219, 248], "kinetic_energy_percent": {"F": 90}}, {"branches": 2, "range_cm-1": [268, 279], "kinetic_energy_percent": {"F": 80, "Sn": 19}}, {"branches": 2, "range_cm-1": [346, 383], "kinetic_energy_percent": {"F": 94}}, {"branches": 4, "range_cm-1": [392, 422], "kinetic_energy_percent": {"F": 88, "Sn": 11}}, {"branches": 4, "range_cm-1": [431, 466], "kinetic_energy_percent": {"F": 87, "Sn": 13}}], "zero_point_energy_meV_per_atom": 25.6, "vibrational_free_energy_meV_per_atom": {"50 K": 24, "100 K": 15, "200 K": -14, "298 K": -55, "600 K": -223, "1000 K": -505}, "vibrational_entropy_J_per_K_mol_atoms": {"50 K": 10.2, "100 K": 21.0, "200 K": 35.2, "298 K": 44.3, "600 K": 61.2, "1000 K": 73.8}, "isochoric_heat_capacity_J_per_K_mol_atoms": {"50 K": 12.8, "100 K": 18.3, "200 K": 22.2, "298 K": 23.5, "600 K": 24.6, "1000 K": 24.8}, "isochoric_specific_heat_at_298_K_J_per_g_K": 0.309, "mean_on_site_force_constant_N_per_m": {"Rb": 35, "Sn": 155, "I": 29, "F": 81}, "rms_displacement_along_one_axis_at_298_K_Å": null, "rms_displacement_along_one_axis_at_0_K_Å": null, "rms_displacement_by_axis_at_298_K_Å": null}, "structure": {"cell": {"a": 20.319, "b": 6.372, "c": 12.493, "beta": 108.79}, "sites": [["Rb", "4i", 0.1089, 0, 0.5678], ["Rb", "4i", 0.2404, 0, 0.3624], ["Rb", "4i", 0.3921, 0, 0.1793], ["Sn", "2a", 0, 0, 0], ["Sn", "4i", 0.2592, 0, 0.8528], ["Sn", "4i", 0.3913, 0, 0.6596], ["I", "2b", 0, 0.5, 0], ["I", "2d", 0, 0.5, 0.5], ["I", "4i", 0.0116, 0, 0.2575], ["I", "4i", 0.1609, 0, 0.0422], ["F", "4i", 0.2958, 0, 0.7093], ["F", "8j", 0.1648, 0.2829, 0.4555], ["F", "8j", 0.1908, 0.2194, 0.757]], "relaxed_in": "r²SCAN+rVV10", "starting_structure": "a calculated one from the Materials Cloud three-dimensional crystals database, as copied in the data set Massive Atomic Diversity"}, "ground_state": {"method": "r²SCAN+rVV10", "program": "dft", "energy_above_hull_meV_per_atom": 0, "magnetic_order": "none"}, "notes_on_the_results": {"notes": ["No mode is imaginary at the wavevectors that were calculated. Between them the interpolation dips to 9i cm⁻¹ in a few modes, which is probably its own error. Calculated directly at q = (2/3, 0, −1/3), where it gave 7i, the lowest mode is 8 cm⁻¹. The interpolation dips at q = (2/5, 0, 1/5) too, where there is no direct result.", "The zone's boundary is listed only where a wave doubles the cell. The softest mode there has 46% of its kinetic energy on I, 29% on Sn and 14% on Rb.", "The displacements are unsettled and may be far off, and the sums at 50 to 200 K are less sure than the rest, since they rest on the longest waves, which the interpolation makes too soft.", "A mode at Γ or on the zone's boundary is too soft, beside the calculation's noise, to be sure of its frequency or that it's real.", "The dispersion's lines are in the reciprocal axes of the conventional cell, and run from Γ up to the wave that doubles the primitive cell. A point with * is interpolated, which is least sure for the lowest branches, and can make a real mode imaginary. At ζ = 0 the longitudinal modes have their shift for that direction. Here the interpolation may well make the lowest modes too soft.", "The remaining notes are on the crystal's structure and ground state.", "The ground state's band edges weren't searched for again with spin–orbit coupling, so its gap with that may be too wide."]}, "run_times": {"this_property": ["r²SCAN+rVV10 single point, 272 runs: from 17 s (27 atoms, 48 k-points) to 4.3 min (81 atoms, 15 k-points) on 16 vCPUs, summing to 6.6 h.", "r²SCAN DFPT permittivity and Born charges with their ground state (27 atoms, 24 k-points, 96-point k-mesh for the field's response in a reduced basis): 15 min on 16 vCPUs (Intel Xeon).", "phonopy, phonon spectrum and thermal properties from given force constants (27 atoms): 8 s on 4 vCPUs (AMD EPYC).", "phonopy, phonon density of states from given force constants (27 atoms): 4 s on 4 vCPUs (AMD EPYC).", "phonopy, phonon dispersion from given force constants (27 atoms): 2 s on 4 vCPUs (AMD EPYC).", "Together these used 110 vCPU-hours."]}}